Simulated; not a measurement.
{"formula": "MgZnF4", "space_group": "Pnc2", "property": "band gap under pressure", "method": {"name": "r²SCAN, from cells of slightly less and more volume with the shape and atoms relaxed, at 0 K", "program": "dft", "known_error": "In our tests of r²SCAN on nine mostly stiff crystals without moments, the gap's dE/d ln V was on average 1.0 eV from the measured one and its dE/dP 7 meV per GPa, though a soft crystal's error per GPa can be many times that."}, "notes": ["The remaining notes are on the crystal's structure and ground state.", "The gap of a halide in r²SCAN is typically 25 to 35% too narrow, by our tests."], "structure": {"cell": {"a": 5.096, "b": 4.63, "c": 5.606}, "sites": [["Mg", "2a", 0, 0, 0], ["Zn", "2b", 0.5, 0, 0.3183], ["F", "4c", 0.1631, 0.2331, 0.2685], ["F", "4c", 0.3268, 0.7276, 0.5407]], "relaxed_in": "r²SCAN", "starting_structure": "a calculated one from the Alexandria database"}, "values": {"gap_slope_with_pressure_meV_per_GPa": 22.7, "gap_slope_with_log_volume_eV": -2.4, "least_direct_gap_slope_with_log_volume_eV": -2.31, "hydrostatic_bulk_modulus_GPa": 106}, "ground_state": {"method": "r²SCAN", "program": "dft", "energy_above_hull_meV_per_atom": 6, "band_gap_eV": 5.52, "magnetic_order": "none"}, "notes_on_the_results": {"notes": ["With 2% less and more volume (steps of 0.02 in ln V), and the shape and atoms relaxed, the pressure changes by +2.21 and −2.03 GPa, which is a bulk modulus of 106 GPa. Each 1% of volume changes a by 0.28%, b by 0.38% and c by 0.33%.", "The r²SCAN gap changes by +48 meV when squeezed and by −48 meV when stretched, so dE/d ln V is −2.40 eV and dE/dP is 22.7 meV per GPa.", "The least direct gap changes by +46 meV when squeezed and by −46 meV when stretched, so its dE/d ln V is −2.31 eV and its dE/dP is 21.8 meV per GPa."]}, "run_times": {"this_property": ["r²SCAN relaxation in a fixed cell, 6 runs (12 atoms, 300 k-points): from 9 s (1 step) to 20 s (4 steps) on 16 vCPUs (AMD EPYC), summing to 92 s.", "r²SCAN single point with band energies, 3 runs (12 atoms, 72 k-points, bands at 66 k-points): 14 to 23 s each on 4 vCPUs (AMD EPYC), summing to 52 s.", "Together these used 28 vCPU-minutes."]}}